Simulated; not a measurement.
{"formula": "NaBF4", "space_group": "Cmcm", "property": "the formation energy and the cohesive energy", "method": {"name": "the RPA on formation and cohesion, starting from the crystal as relaxed in r²SCAN", "program": "VASP 6.6.1", "as_run": ["VASP calculated the energy by the RPA, with exact exchange, on r²SCAN's orbitals, for the structure that r²SCAN relaxed, and moved no atom."], "by_quantity": ["formation energy, cohesive energy: RPA"], "in_general": "Exact exchange plus correlation in the random-phase approximation (RPA), on r²SCAN's orbitals, for the relaxed crystal, its elements and most free atoms, without vibrations. It takes metals and magnets. In our tests it missed 41 measured formation enthalpies by 0.05 eV per atom on average, and r²SCAN by 0.07. Twelve light insulators' cohesive energies were 0.1 to 0.4 eV per atom below the measurements in Goldzak et al. (2022). VASP gives the exchange and correlation energies. In a second check, our DFT code repeats them for the crystal and most elements, but no free atom. Our own scripts combine and extrapolate runs with several cutoffs, k-meshes, boxes and frozen cores.", "caveats": ["In our tests the RPA bound most nonmagnetic oxides and fluorides too weakly, usually by under 0.1 eV per atom, and at worst by about 0.2.", "The error is judged from the changes with the k-mesh and from tests against a second program. The cohesive energy's error also has an allowance for the free atoms, which is largest, and partly a guess, for an open d shell. Both errors leave out the RPA's own error.", "The RPA's orbitals, r²SCAN's and not PBEsol's, were chosen here partly because they matched measured energies and volumes slightly better, in tests that may have included this crystal.", "In our tests on seven salts of Na, the RPA's formation energies on r²SCAN's orbitals were lower in VASP than in a second program, by 0.02 to 0.04 eV per atom."]}, "notes": ["VASP calculated the energy by the RPA, with exact exchange, on r²SCAN's orbitals, for the structure that r²SCAN relaxed, and moved no atom.", "The error is judged from the changes with the k-mesh and from tests against a second program. The cohesive energy's error also has an allowance for the free atoms, which is largest, and partly a guess, for an open d shell. Both errors leave out the RPA's own error. Between two forms of one formula the elements cancel, which usually leaves an error of 0.01 to 0.025 eV per atom. The calculations went as far as 32 k-points for NaBF₄, with reduced cutoffs on the finest mesh."], "caution": "Some of these results are doubtful; see the notes after them.", "values": {"formation_energy_by_the_RPA_in_eV_per_atom": -3.14, "cohesive_energy_by_the_RPA_in_eV_per_atom": 4.72}, "structure": {"cell": {"a": 6.772, "b": 6.082, "c": 6.77}, "sites": [["Na", "4c", 0, 0.1481, 0.25], ["B", "4c", 0, 0.6515, 0.25], ["F", "8f", 0, 0.213, 0.5824], ["F", "8g", 0.1679, 0.5174, 0.25]], "relaxed_in": "r²SCAN", "starting_structure": "a measured one from the Crystallography Open Database"}, "notes_on_the_results": {"notes": ["Formation energy by the RPA: −3.14 ± 0.03 eV per atom, from bcc Na (space group Im-3m), α-rhombohedral B (space group R-3m) and F₂ molecules, whose energies were found beforehand. In our tests on seven salts of Na, the RPA's formation energies on these orbitals were 0.02 to 0.04 eV per atom lower in VASP than in our DFT code, or 0.04 to 0.09 eV for each Na atom. Solid Na and B are as r²SCAN+rVV10 relaxed them.", "r²SCAN itself gives a formation energy of −3.178 eV per atom. In our tests the RPA bound most nonmagnetic oxides and fluorides too weakly, usually by under 0.1 eV per atom, and at worst by about 0.2.", "Cohesive energy by the RPA: 4.72 ± 0.05 eV per atom, from free atoms, without zero-point motion. For comparison, it gives 1.00 for bcc Na, 5.59 for α-rhombohedral B and 0.72 for F₂ molecules, in eV per atom.", "r²SCAN itself gives a cohesive energy of 4.98 eV per atom. On the same structure as the RPA, exact exchange alone gives 3.7 eV per atom."], "on_the_method": {"caveats": ["Formation energy by the RPA: −3.14 ± 0.03 eV per atom, from bcc Na (space group Im-3m), α-rhombohedral B (space group R-3m) and F₂ molecules, whose energies were found beforehand. In our tests on seven salts of Na, the RPA's formation energies on these orbitals were 0.02 to 0.04 eV per atom lower in VASP than in our DFT code, or 0.04 to 0.09 eV for each Na atom."], "uncertainty_of_the_calculation": {"formation energy": "0.03 eV per atom", "cohesive energy": "0.05 eV per atom"}}}, "run_times": {"this_calculation": ["Choice of k-meshes: 1 s on 4 vCPUs (Intel Xeon).", "VASP, r²SCAN ground state, 4 runs (12 atoms): from 20 s (4 k-points) to 3.0 min (432 k-points) on 16 vCPUs (AMD EPYC), summing to 4.1 min.", "VASP, RPA@r²SCAN total energy with its ground state (12 atoms, 4 k-points, 540 eV cutoff, all bands, 360 eV response cutoff): 13 min on 32 vCPUs (Intel Xeon).", "VASP, RPA@r²SCAN total energy at reduced cutoffs with its ground state, 2 runs (12 atoms, 400 eV cutoff, bands to 220 eV, 150 eV response cutoff): 55 s (4 k-points) and 8.6 min (18 k-points) on 16 vCPUs (AMD EPYC).", "VASP, RPA@r²SCAN total energy at reduced cutoffs with its ground state (12 atoms, 32 k-points, 400 eV cutoff, bands to 220 eV, 150 eV response cutoff): 7.5 min on 32 vCPUs (AMD EPYC).", "Together these used 15 vCPU-hours."]}}